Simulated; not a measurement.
{"formula": "C13H8Br3CuN2O", "space_group": "Pc", "property": "refractive index and optical absorption", "method": {"name": "r²SCAN+rVV10 by independent particles, moved to HSE06's gap, without excitons, local fields, phonons or spin–orbit coupling", "program": "dft", "known_error": "In our tests on 54 crystals with direct gaps over 1.2 eV, it missed the refractive index measured below the gap by 3% on average, while Abbe numbers were about a quarter too high, and absorption near the edge was often only half the measured."}, "notes": ["Local fields would lower the index and the absorption most for light polarised perpendicular to its chains.", "The onsets share the error of HSE06's gap. In our tests on 80 compounds of Cu or Ag, HSE06 missed the measured gap by 0.35 eV on average, and was usually too narrow.", "Coordinates of k are in the reciprocal axes of the conventional cell.", "The remaining notes are on the crystal's structure and ground state.", "r²SCAN binds monovalent Cu in halides too weakly against divalent Cu and the metal, by 0.3 to 0.5 eV for each Cu atom in our tests against measurement. So it makes the real CuCl, CuBr and CuI unstable, and halides with less Cu too stable.", "r²SCAN+rVV10 puts Cu's and Ag's filled d levels too high, so such a compound's gap is typically 0.6 to 1.1 eV too narrow, and can close."], "values": {"refractive_index_at_long_wavelengths": 1.97, "electronic_permittivity": 3.87, "refractive_index_at_589_nm": 2.08, "refractive_index_at_589_nm_by_polarisation": {"at 33° from a": 1.78, "along b": 2.16, "at 45° from c": 2.27}, "birefringence_at_long_wavelengths": 0.376, "birefringence_at_589_nm": 0.489, "abbe_number": null, "onset_of_direct_absorption_at_1_per_μm_eV": 2.62, "onset_above_band_gap_eV": 0.01, "onset_of_direct_absorption_at_10_per_μm_eV": 3.54, "direct_absorption_at_589_nm_per_μm": 0, "efficiency_of_an_ideal_solar_cell_0.5_μm_thick_by_direct_absorption_percent": 9.4}, "structure": {"cell": {"a": 3.948, "b": 14.382, "c": 12.097, "beta": 102.14}, "sites": [["N", "2a", 0, 0.0359, 0], ["N", "2a", 0.0917, 0.3309, 0.3016], ["H", "2a", 0.1388, 0.4272, 0.5808], ["H", "2a", 0.4878, 0.3208, -0.0063], ["H", "2a", 0.5716, 0.3432, 0.7252], ["H", "2a", 0.5969, 0.4326, 0.464], ["H", "2a", 0.7632, 0.1588, 0.299], ["H", "2a", 0.8035, 0.4126, 0.9116], ["H", "2a", 0.876, 0.0411, 0.9184], ["H", "2a", 0.9824, 0.0247, 0.5406], ["Cu", "2a", 0.1579, 0.2551, 0.4352], ["C", "2a", 0.14, 0.4565, 0.1943], ["C", "2a", 0.2095, 0.1046, 0.0489], ["C", "2a", 0.2407, 0.4574, 0.6631], ["C", "2a", 0.2583, 0.4165, 0.3001], ["C", "2a", 0.2529, 0.1881, 0.9921], ["C", "2a", 0.401, 0.099, 0.1616], ["C", "2a", 0.4805, 0.4109, 0.7452], ["C", "2a", 0.467, 0.2585, 0.0416], ["C", "2a", 0.4984, 0.4633, 0.3817], ["C", "2a", 0.6084, 0.4502, 0.8517], ["C", "2a", 0.621, 0.1678, 0.2125], ["C", "2a", 0.6584, 0.2493, 0.1527], ["C", "2a", 0.8887, 0.3226, 0.2006], ["O", "2a", 0.9072, 0.3967, 0.1316], ["Br", "2a", 0.0097, 0.2035, 0.8405], ["Br", "2a", 0.3415, 0.01, 0.7432], ["Br", "2a", 0.7243, 0.2088, 0.5345]], "relaxed_in": "r²SCAN+rVV10", "starting_structure": "a measured one from the Crystallography Open Database"}, "ground_state": {"method": "r²SCAN+rVV10", "program": "dft", "energy_above_hull_meV_per_atom": 287, "magnetic_order": "none"}, "notes_on_the_results": {"notes": ["Every transition is moved up by 1.07 eV, which makes the least direct gap 2.62 eV, as in HSE06. That is also its band gap, to within 0.02 eV.", "The transition across r²SCAN+rVV10's least direct gap, at the zone-boundary point k = (0, 0.5, 0), is weak: its Kane energy 2|p|²/m is 0.11 eV, as a mean over polarisations. That is summed over the 2 transitions within about 0.03 eV of the lowest. The first transition at that point whose mean Kane energy is 1 eV or more lies 1.48 eV higher.", "Some polarisation reaches 1 per μm at 2.62 eV, and at 3.64 eV all of them do, a spread of 1.02 eV. The first polarisation lies at 45° from c and the last at 34° from c, 79° apart.", "Up to 10 eV, the mean ε₂, smoothed, has 5 peaks, of which the lowest in energy and the most prominent are 4.1 at 3.7 eV, 5.4 at 4.1 eV, 2.2 at 5.0 eV and 2.7 at 6.7 eV.", "The mean index rises by 0.1443 from 656 to 486 nm, for an Abbe number of 7.5, which doesn't count, since the crystal absorbs at or near those wavelengths.", "Sunlight (AM1.5G) offers 4.9 mA/cm² above the band gap of 2.62 eV, of which a film 500 nm thick on a mirror, with no reflection at its front, absorbs 4.4. With only the radiative loss of a perfect absorber with that gap, a film's efficiency would be 9.4%."]}, "run_times": {"this_property": ["HSE06 single point with band energies (56 atoms, 20 k-points, bands at 7 k-points): 1.7 min on 32 vCPUs (AMD EPYC).", "r²SCAN+rVV10 single point with independent-particle optics, 2 runs (56 atoms, 24 k-points): 53 s (1 k-point for the optics, 76 empty bands) and 8.3 min (151 empty bands) on 16 vCPUs (AMD EPYC).", "Together these used 3.4 vCPU-hours."]}}